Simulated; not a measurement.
{"material": "amorphous SiO₂/largely crystalline HfO₂ with an oxide layer of 50% Ca and 50% Sm", "family": "dipole layers between amorphous silica and largely crystalline hafnia", "design": {"dopant": "Sm", "codopant": "Ca", "share": 50}, "added_cations_1e14_per_cm2": {"Ca": 3.63, "Sm": 3.63}, "method": "Learned potentials made this structure. NEP89 quenched the two films, and PET-MAD relaxed them, and then, with every mass set to 25 u, melted the middle of the stack at 5000 K, held it at 3200 K for 4.5 ps, cooled it to 1400 K in 9 ps and then to 100 K, and relaxed it. r²SCAN in our DFT code at 500 eV (PAW, Γ point, dipole correction) then relaxed it for up to 12 steps, towards 0.12 eV/Å. Atoms tagged 0 stayed where the potentials put them, and those tagged 2 moved as one body. The undoped stacks' and crystalline oxides' values were calculated beforehand in our DFT code, with the same PAW files. A threshold shift is the vacuum step of a blank, which is the same stack with a layer of HfO₂, less this stack's. The learned potential is poor for open 4f shells, so it melted Y in place of Sm, and only the DFT relaxation tells the two apart. There Sm is trivalent, with its 4f electrons held in the core, so their levels are left out of the gap.", "check_against_measurements": "This method missed its check: for six elements, differences between mean shifts were 0.32 V off, where 0.25 was allowed and predicting no change gives 0.44. That supports a large change's direction, and not its size. The other quantities are unchecked. No measured shift was compared for Ca. No measured shift was compared for Sm.", "limits": "There is no silicon channel, gate metal or fixed charge, and the layer was put at the interface by hand. The potentials have no explicit long-range electrostatics. PET-MAD's energies favour large dipoles more than r²SCAN's do, so it probably exaggerates differences between layers. The slab's free faces can set its gap. The melt's height is fixed by an assumed volume for each oxide, which the added thickness mostly repeats.", "note": "This is one small glass. Its step scatters from glass to glass by 0.6 to 1.2 V, depending on the layer, so only the mean of many is a prediction. A state's shares are as our DFT code divides it among the atoms, and another division would give other shares.", "caution": "Some of these results are doubtful; see the notes after them.", "zero_of_the_shifts": "The blank only adds HfO₂ to HfO₂, which should shift nothing, yet its vacuum step lies 0.26 ± 0.05 V from that of the stack with no layer, for an unknown cause. So the zero of these shifts is unsure by about that much, and those from the blank were mostly more negative than the measured ones.", "threshold_shift_of_all_cells_V": {"mean": -0.645, "standard_error": 0.078, "cells": 128, "mean_from_the_stack_with_no_layer": -0.38}, "r2SCAN": {"vacuum_step_hafnia_less_silica_eV": -1.798, "slab_gap_eV": 3.974, "highest_filled_state_shares": {"O": 0.95, "Si": 0.01, "Hf": 0.03, "Ca": 0.0, "Sm": 0.0}, "lowest_empty_state_shares": {"O": 0.39, "Si": 0.0, "Hf": 0.61, "Ca": 0.0, "Sm": 0.0}, "threshold_shift_V": 0.432, "largest_force_left_eV_per_angstrom": 0.099, "dopants": {"Ca": {"effective_coordination_number": 4.98, "oxygen_bond_angstrom": 2.347, "share_of_its_oxygens_on_Si": 0.76, "share_of_its_oxygens_on_Hf": 0.29}, "Sm": {"effective_coordination_number": 5.36, "oxygen_bond_angstrom": 2.355, "share_of_its_oxygens_on_Si": 0.7, "share_of_its_oxygens_on_Hf": 0.45}}, "Si_O_Si_bridges": 38, "oxygens_on_one_Si": 20, "O_O_bonds": 0}, "structure_from_the_learned_potentials": {"cell_angstrom": [10.5, 10.5, 29.0], "elements": "O O O O O Si Si O Si Si Si Si O O O O O O Si O O O Si O Si Si O Si Si O O O O O O Si O O O O Si O O O O Si Si Si O O O Si Si Si O O O O O O O Si O O O Si O O Si Si O O Hf O O O Hf Hf O O O O Hf O O Hf O O Hf O Hf O O O Hf O O O O O Hf Hf O O O O O O O Hf O O O O O O O Hf Hf Hf Hf O O O O O Hf O O Hf Hf O O Hf Hf O O Hf Hf O Hf Hf O O Ca Sm O O Sm O O Ca Sm O O O Sm O Ca O Ca O", "tags": "000111011101001011000011101100111010001100010100101011000010011110001111122112112121112111222211122221122222211211121122211122222212112112111221111111111111111111", "positions_angstrom": [[0.65, 7.372, 8.668], [7.923, 1.244, 8.897], [8.606, 9.774, 5.884], [0.099, 3.822, 11.931], [3.011, 0.145, 10.91], [7.954, 6.629, 10.019], [7.054, 9.508, 6.327], [6.836, 6.645, 11.178], [8.357, 2.782, 9.267], [5.453, 3.294, 14.715], [3.577, 5.791, 7.259], [1.394, 5.443, 15.611], [9.646, 9.429, 8.192], [1.666, 3.479, 5.332], [8.936, 7.95, 10.21], [0.365, 2.667, 7.43], [2.216, 0.219, 15.648], [2.053, 5.767, 11.219], [6.63, 6.561, 7.062], [2.725, 1.775, 6.954], [2.504, 6.864, 6.66], [7.392, 6.573, 8.507], [0.63, 2.886, 10.72], [0.766, 1.362, 11.299], [6.187, 9.622, 13.344], [6.426, 0.661, 8.634], [5.541, 0.542, 9.99], [9.628, 5.121, 11.971], [10.016, 9.482, 6.624], [9.395, 3.806, 5.559], [7.542, 3.057, 10.627], [9.009, 5.443, 10.478], [7.52, 9.876, 12.478], [0.58, 0.2, 6.441], [4.589, 8.614, 10.44], [1.262, 1.297, 7.443], [8.175, 3.65, 7.872], [7.003, 2.709, 5.633], [6.307, 10.37, 14.792], [8.483, 4.86, 13.055], [0.353, 3.848, 6.284], [1.536, 0.612, 8.872], [5.041, 6.431, 7.351], [4.94, 10.28, 12.507], [3.737, 4.37, 6.513], [1.64, 6.271, 12.734], [5.783, 1.675, 5.942], [3.136, 2.977, 5.948], [5.866, 7.993, 13.524], [4.432, 2.27, 5.215], [10.483, 6.477, 12.452], [7.929, 3.869, 6.286], [2.912, 4.831, 10.202], [1.504, 0.198, 10.421], [6.676, 9.743, 7.9], [6.801, 7.912, 6.157], [5.627, 1.62, 7.577], [6.175, 0.134, 5.5], [4.129, 8.402, 16.197], [0.434, 5.36, 6.9], [0.163, 8.031, 6.207], [10.236, 8.514, 9.391], [0.621, 9.327, 10.492], [1.626, 5.221, 13.988], [0.889, 3.974, 16.235], [0.928, 6.899, 7.113], [2.892, 5.455, 8.69], [7.207, 5.324, 6.175], [4.543, 10.132, 10.916], [1.206, 10.373, 16.805], [2.063, 3.417, 10.159], [9.931, 2.804, 9.667], [0.132, 3.126, 17.973], [1.512, 0.256, 21.772], [10.257, 8.362, 23.782], [6.689, 6.71, 20.146], [8.893, 7.379, 16.197], [3.26, 1.673, 22.255], [10.218, 9.823, 16.516], [10.257, 1.621, 20.041], [6.761, 0.303, 23.727], [4.604, 8.902, 18.913], [10.258, 6.922, 22.258], [6.374, 3.402, 16.127], [7.091, 4.278, 19.396], [8.589, 5.653, 19.674], [5.008, 8.036, 21.968], [10.172, 9.587, 19.58], [1.284, 0.238, 19.639], [5.252, 1.077, 17.757], [5.009, 9.509, 23.357], [8.52, 5.508, 21.773], [3.259, 0.304, 23.728], [8.506, 8.034, 21.97], [5.074, 0.262, 19.589], [3.236, 1.012, 20.067], [8.76, 1.606, 14.776], [6.755, 8.362, 23.785], [5.009, 2.787, 21.965], [6.76, 5.552, 23.727], [5.009, 4.259, 23.356], [1.374, 5.608, 19.624], [7.32, 8.822, 16.866], [10.262, 5.553, 23.732], [3.259, 5.554, 23.73], [3.26, 8.364, 23.783], [8.52, 0.256, 21.773], [1.511, 5.506, 21.773], [10.261, 0.302, 23.73], [8.352, 10.463, 15.814], [0.992, 1.254, 17.776], [8.51, 2.785, 21.97], [3.368, 6.357, 19.946], [8.721, 3.443, 17.323], [1.461, 6.89, 18.185], [1.508, 8.034, 21.972], [10.24, 6.735, 20.255], [3.24, 7.658, 17.844], [3.258, 6.924, 22.257], [6.757, 6.923, 22.258], [1.51, 9.509, 23.358], [6.954, 9.533, 19.73], [6.542, 2.834, 13.598], [4.875, 3.651, 18.536], [5.014, 0.26, 21.772], [10.261, 3.112, 23.779], [8.51, 9.508, 23.357], [6.758, 3.113, 23.781], [1.512, 2.785, 21.968], [1.512, 4.258, 23.357], [8.588, 0.231, 19.608], [3.262, 3.112, 23.782], [6.738, 1.583, 20.021], [5.181, 5.269, 19.582], [6.758, 1.675, 22.256], [1.899, 3.896, 18.702], [8.099, 0.922, 17.742], [8.513, 4.258, 23.357], [6.539, 8.036, 18.501], [10.09, 4.383, 19.426], [6.764, 2.706, 18.095], [10.261, 1.671, 22.256], [5.01, 5.509, 21.771], [4.234, 2.348, 15.154], [8.082, 1.547, 12.51], [8.357, 3.819, 15.164], [8.338, 6.901, 18.146], [5.178, 6.5, 17.877], [4.547, 7.058, 11.777], [2.737, 7.392, 13.011], [0.091, 6.409, 15.765], [8.411, 7.838, 12.754], [4.364, 0.167, 15.892], [4.396, 4.914, 10.834], [2.873, 5.823, 16.259], [5.073, 4.832, 14.249], [5.327, 6.682, 15.394], [2.05, 9.536, 18.007], [6.378, 4.369, 11.905], [7.573, 6.127, 15.493], [3.283, 3.522, 16.966], [8.753, 8.743, 14.729]]}, "structure_after_r2SCAN": {"cell_angstrom": [10.5, 10.5, 29.0], "elements": "O O O O O Si Si O Si Si Si Si O O O O O O Si O O O Si O Si Si O Si Si O O O O O O Si O O O O Si O O O O Si Si Si O O O Si Si Si O O O O O O O Si O O O Si O O Si Si O O Hf O O O Hf Hf O O O O Hf O O Hf O O Hf O Hf O O O Hf O O O O O Hf Hf O O O O O O O Hf O O O O O O O Hf Hf Hf Hf O O O O O Hf O O Hf Hf O O Hf Hf O O Hf Hf O Hf Hf O O Ca Sm O O Sm O O Ca Sm O O O Sm O Ca O Ca O", "tags": "000111011101001011000011101100111010001100010100101011000010011110001111122112112121112111222211122221122222211211121122211122222212112112111221111111111111111111", "positions_angstrom": [[0.65, 7.372, 8.668], [7.923, 1.244, 8.897], [8.606, 9.774, 5.884], [0.092, 3.906, 11.874], [2.994, 0.197, 10.922], [7.976, 6.686, 9.986], [7.054, 9.508, 6.327], [6.872, 6.704, 11.144], [8.379, 2.775, 9.245], [5.496, 3.68, 14.53], [3.577, 5.791, 7.259], [1.36, 5.683, 15.494], [9.646, 9.429, 8.192], [1.666, 3.479, 5.332], [8.943, 7.998, 10.2], [0.365, 2.667, 7.43], [2.16, 0.566, 15.429], [2.29, 5.81, 11.261], [6.63, 6.561, 7.062], [2.725, 1.775, 6.954], [2.504, 6.864, 6.66], [7.392, 6.573, 8.507], [0.629, 2.915, 10.707], [0.756, 1.4, 11.299], [6.272, 9.81, 13.199], [6.426, 0.661, 8.634], [5.516, 0.587, 9.966], [9.687, 5.251, 11.823], [10.016, 9.482, 6.624], [9.395, 3.806, 5.559], [7.601, 3.069, 10.614], [9.046, 5.482, 10.335], [7.556, 9.989, 12.261], [0.58, 0.2, 6.441], [4.585, 8.672, 10.468], [1.262, 1.297, 7.443], [8.175, 3.65, 7.872], [7.003, 2.709, 5.633], [6.462, 10.694, 14.571], [8.532, 5.159, 12.916], [0.353, 3.848, 6.284], [1.536, 0.612, 8.872], [5.041, 6.431, 7.351], [4.948, 10.45, 12.483], [3.737, 4.37, 6.513], [1.663, 6.413, 12.666], [5.783, 1.675, 5.942], [3.136, 2.977, 5.948], [5.952, 8.213, 13.47], [4.432, 2.27, 5.215], [10.569, 6.607, 12.222], [7.929, 3.869, 6.286], [2.987, 4.798, 10.176], [1.491, 0.227, 10.428], [6.676, 9.743, 7.9], [6.801, 7.912, 6.157], [5.627, 1.62, 7.577], [6.175, 0.134, 5.5], [4.06, 8.673, 15.985], [0.434, 5.36, 6.9], [0.163, 8.031, 6.207], [10.253, 8.53, 9.391], [0.629, 9.348, 10.491], [1.581, 5.346, 13.895], [0.653, 4.299, 16.125], [0.928, 6.899, 7.113], [2.892, 5.455, 8.69], [7.207, 5.324, 6.175], [4.526, 10.196, 10.906], [1.19, 10.74, 16.624], [2.066, 3.44, 10.164], [9.95, 2.804, 9.641], [0.036, 3.474, 17.958], [1.469, 0.745, 21.555], [10.214, 8.85, 23.565], [6.658, 7.168, 19.955], [9.01, 7.791, 16.059], [3.217, 2.162, 22.038], [10.22, 10.11, 16.42], [10.24, 2.091, 19.783], [6.718, 0.792, 23.509], [4.588, 9.361, 18.661], [10.215, 7.41, 22.041], [6.336, 3.98, 15.963], [6.994, 4.731, 19.27], [8.544, 6.068, 19.478], [4.965, 8.525, 21.751], [10.138, 10.046, 19.425], [1.272, 0.652, 19.428], [5.21, 1.533, 17.54], [4.966, 9.998, 23.14], [8.477, 5.996, 21.555], [3.216, 0.792, 23.511], [8.463, 8.522, 21.753], [5.041, 0.702, 19.362], [3.203, 1.464, 19.844], [8.875, 1.907, 14.643], [6.712, 8.851, 23.568], [4.966, 3.276, 21.748], [6.717, 6.041, 23.51], [4.966, 4.748, 23.138], [1.316, 6.054, 19.413], [7.304, 9.211, 16.684], [10.219, 6.041, 23.515], [3.216, 6.043, 23.513], [3.217, 8.852, 23.565], [8.477, 0.745, 21.555], [1.468, 5.995, 21.556], [10.218, 0.79, 23.513], [8.378, 10.809, 15.659], [0.998, 1.643, 17.56], [8.466, 3.273, 21.753], [3.309, 6.836, 19.734], [8.624, 3.868, 17.331], [1.416, 7.302, 17.943], [1.465, 8.523, 21.754], [10.189, 7.201, 20.033], [3.22, 8.053, 17.662], [3.214, 7.412, 22.04], [6.714, 7.412, 22.041], [1.466, 9.998, 23.14], [6.916, 9.984, 19.533], [6.639, 3.089, 13.545], [4.805, 4.1, 18.358], [4.971, 0.749, 21.554], [10.218, 3.601, 23.562], [8.466, 9.996, 23.14], [6.714, 3.602, 23.564], [1.469, 3.273, 21.751], [1.468, 4.747, 23.14], [8.542, 0.67, 19.405], [3.218, 3.601, 23.564], [6.702, 2.037, 19.804], [5.134, 5.712, 19.406], [6.715, 2.163, 22.039], [1.814, 4.297, 18.55], [8.093, 1.32, 17.539], [8.47, 4.747, 23.139], [6.526, 8.471, 18.317], [10.056, 4.813, 19.355], [6.697, 3.181, 17.928], [10.218, 2.16, 22.038], [4.967, 5.998, 21.554], [4.266, 2.745, 14.964], [8.113, 1.666, 12.442], [8.535, 4.184, 15.032], [8.312, 7.312, 17.957], [5.176, 6.922, 17.73], [4.525, 7.016, 11.79], [2.671, 7.593, 12.991], [0.154, 6.782, 15.555], [8.382, 7.889, 12.747], [4.374, 0.48, 15.596], [4.499, 4.819, 10.692], [2.844, 5.954, 16.149], [5.126, 5.157, 13.859], [5.411, 6.889, 15.308], [2.052, 9.94, 17.84], [6.447, 4.469, 11.76], [7.741, 6.524, 15.291], [3.194, 3.678, 16.866], [8.822, 9.096, 14.57]]}, "notes_on_the_results": {"known_limit": "Where our DFT code holds a lanthanide's 4f shell in the core, it uses pslibrary's PAW files with an added f projector. That projector was set by agreement with VASP, so a repeat in VASP isn't wholly independent. "}, "run_times": ["melt and quench of 2 cells with the learned potential PET-MAD, 64 runs (162 atoms): 2,143 to 5,808 s each on 4 vCPUs (AMD EPYC, Intel Xeon).", "r²SCAN relaxation in our DFT code, 128 runs (162 atoms): 126 to 911 s each on 16 vCPUs (AMD EPYC, Intel Xeon).", "HSE06 single point in our DFT code, 4 runs (162 atoms): 661 to 1,191 s each on 16 vCPUs (AMD EPYC, Intel Xeon)."]}